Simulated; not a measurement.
{"formula": "Sr3CaZn", "space_group": "C2/m", "property": "relaxed structure and formation energy", "method": {"name": "r²SCAN", "program": "dft", "known_error": "On alloys and other crystals with few anions or none in our tests, it missed measured formation enthalpies by 0.05 eV per atom and volumes by 1.5% on average. Its competing phases and elements may have used any of our builds. Put on one zero, their energies agreed within 0.13 meV per atom in nine of ten, but about one magnetic run in fifty ended in another state."}, "notes": ["A learned potential took the relaxation's first steps, and DFT finished it. No distortion of lower symmetry was looked for, except any that an order of spins or orbitals brings, so the crystal may be unstable against one.", "The hull is built from a list of measured and predicted phases of these elements, in the same method. Most of those were relaxed by a learned potential and then loosely by DFT, which in a few left the potential's cell as it was.", "The states at the Fermi level are averaged over about 0.1 eV.", "A label such as Sr1 counts that element's sites, in the structure's order.", "The formation energy is relative to fcc Sr (ferromagnetic in r²SCAN, unlike the real metal; the moments lower that metal by about 8 meV per Sr atom), fcc Ca and hcp Zn.", "Our list of phases has no other structure of this formula, so none was compared.", "r²SCAN can give a metal moments that are too large, or that the real one lacks, and can choose the wrong order."], "caution": "Some of these results are doubtful; see the notes after them.", "values": {"formation_energy_eV_per_atom": -0.053, "energy_above_hull_meV_per_atom": 48, "cohesive_energy_eV_per_atom": 1.84, "band_gap_eV": 0.0, "states_at_fermi_level_per_eV_per_atom": 0.8, "unenhanced_sommerfeld_coefficient_mJ_per_K2_per_mol_of_atoms": 1.87, "density_g_per_cm3": 2.68, "volume_Å3_per_atom": 45.63, "magnetic_order": "ferrimagnetic", "kind_of_order_is_decided_in_this_method": false, "net_moment_μB_per_formula_unit": 0.1, "dimensions_of_bonding": 3, "is_polar": false, "nearest_neighbours_Å": {"Zn–Zn": 2.54, "Sr–Zn": 3.25, "Ca–Ca": 3.95, "Sr–Ca": 4.05}, "neighbours": {"Sr1": "3 Zn (2 at 3.31 and 1 at 3.37 Å), 1 Ca at 4.08 Å and 10 Sr at 4.24 to 4.66 Å", "Sr2": "3 Ca (2 at 4.07 and 1 at 4.14 Å), 10 Sr at 4.30 to 4.77 Å and 1 Zn at 4.38 Å", "Sr3": "3 Zn (2 at 3.25 and 1 at 3.26 Å), 4 Ca (2 at 4.05 and 2 at 4.09 Å) and 7 Sr at 4.27 to 4.34 Å", "Ca": "3 Ca (1 at 3.95 and 2 at 4.33 Å) and 8 Sr at 4.05 to 4.14 Å", "Zn": "2 Zn at 2.54 Å (117° apart) and 6 Sr at 3.25 to 3.37 Å"}, "lowest_mixture_of_other_formulas": [{"formula": "Sr", "share_of_atoms": 0.6}, {"formula": "CaZn", "space_group": "Pnma", "share_of_atoms": 0.4, "formation_energy_eV_per_atom": -0.252, "structure_is_by_analogy": true}], "energy_above_that_mixture_meV_per_atom": 48}, "structure": {"cell": {"a": 19.59, "b": 4.334, "c": 13.328, "beta": 126.24}, "sites": [["Sr", "4i", 0.0847, 0, 0.4504], ["Sr", "4i", 0.3248, 0, 0.1973], ["Sr", "4i", 0.346, 0, 0.7594], ["Ca", "4i", 0.0649, 0, 0.9295], ["Zn", "4i", 0.2619, 0, 0.463]], "relaxed_in": "r²SCAN", "before_relaxation": {"source": "a calculated one from the Alexandria database", "space_group": "C2/m", "cell": {"a": 19.487, "b": 4.356, "c": 13.113, "beta": 126.01}, "sites": [["Sr", "4i", 0.0842, 0, 0.4511], ["Sr", "4i", 0.3226, 0, 0.2014], ["Sr", "4i", 0.3509, 0, 0.7625], ["Ca", "4i", 0.0676, 0, 0.9289], ["Zn", "4i", 0.2634, 0, 0.4586]]}}, "notes_on_the_results": {"notes": ["The magnetic order is undecided, since a rougher run with opposed spins, which are slight within the atomic spheres, ended near or below parallel spins and wasn't followed up."]}, "run_times": {"relaxation_and_ground_state": ["The learned potential PET-MAD, first guess at the structure, which DFT may not use (10 atoms): 13 s on 4 vCPUs (AMD EPYC).", "r²SCAN single point, 2 runs (10 atoms): 10 s (81 k-points, light settings) and 2.0 min (24 k-points, spin-polarised) on 4 vCPUs (AMD EPYC).", "r²SCAN single point, 9 runs (spin-polarised, light settings): from 19 s (10 atoms, 96 k-points) to 69 s (20 atoms, 48 k-points) on 16 vCPUs (AMD EPYC), summing to 5.8 min.", "r²SCAN relaxation, 7 runs (10 atoms): from 18 s (96 k-points, 5 steps) to 2.0 min (96 k-points, spin-polarised, 5 steps) on 16 vCPUs (AMD EPYC), summing to 8.9 min.", "r²SCAN single point with band energies (10 atoms, 216 k-points, bands at 157 k-points, spin-polarised): 2.7 min on 16 vCPUs (AMD EPYC).", "Together these used 4.8 vCPU-hours."]}}